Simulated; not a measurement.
{"property": "core-level binding energies and their shifts (XPS)", "surface": "fluorinated monoclinic HfO₂(-111), with 18.3 F per nm²", "species": "The face's own top atoms, with nothing added.", "structure_from": "r²SCAN+rVV10 in our DFT code relaxed it.", "series": ["Core levels of fluorinated crystalline oxides, changing the oxide", "Core levels of monoclinic HfO₂(-111), changing how the surface is ended"], "slab": "The slab was cut from the bulk crystal, with 3 trilayers, of which the lowest is held. Some of the top layer's O were each exchanged for two F, at places that were sought with the learned potential PET-MAD and ranked in r²SCAN+rVV10. That layer is an oxyfluoride, with about a quarter of the F below the surface. Its back has the same ending, which is held too. Here its cell has 48 F, 36 Hf and 48 O in all, on 1.31 nm². The clean face is metastable, as a rearranged form of a slab of 132 atoms lies about 2.0 eV lower in r²SCAN+rVV10.", "definition": "A binding energy is the energy that takes one electron out of that atom's core shell, with the other electrons relaxed and the nuclei held, as in the main line of an X-ray photoelectron spectrum (XPS). It counts from the clean face's vacuum level, with the substrate's own lines held where they are on the clean face, as spectra are aligned in practice. A measured spectrum counts from the sample's Fermi level, and so lies several eV lower, so it's the distances between the lines here, the substrate's included, that compare with one. A shift is this line less the other, so that a positive one is a higher binding energy. Its initial-state part is the change in the depth of the shell's Kohn–Sham level without a hole, and its final-state part is the rest, which is negative where the hole is better screened. Satellites, multiplets and vibrations are left out.", "method": "Plane-wave PAW DFT in VASP 6.6.1, in r²SCAN, HSE06 and PBEsol, all on that one structure, with a cutoff of 450 eV, real-space projectors, Gaussian smearing of 0.05 eV, the Γ point, and the Coulomb kernel cut off across the vacuum. The PAW files are F, Hf_sv_GW and O. Each energy is the difference of two self-consistent total energies, with and without the hole (ΔSCF). The hole is spherical and has no spin, and the rest of the core is frozen. The runs have no spin. The electron leaves the slab. Our own classical correction turns the thin slab, with a hole in every cell, into a thick solid with one hole. It treats the hole as a charge in a layered dielectric (after Komsa and Pasquarello, Phys. Rev. Lett. 110, 095505, 2013), whose permittivity is the slab's own answer to a field in r²SCAN. With a hole the bands' fillings are held, with few or no empty bands, so VASP's warnings of too few bands and of their order are expected. The energy is minimised until a step gains under 3 meV, or for at most 16 steps (twice, if those still gain over 30), in PBEsol from the ground state's orbitals, and then in each other functional from the last one's. That aims at the state which grows out of the ground state, though where the hole pulls an empty level down, electrons can drift into it. Charges are Bader's, from critic2, and count the hole's own. They're only a rough guide to a shift, since a hole makes its atom's basin swell, and the border between two atoms of one element moves easily. A bond here is a distance within about 0.4 Å of the sum of two covalent radii.", "scale": "The calculation gives only differences, so each functional is made to match one measured line of each element, which no shift depends on: F 1s at 694.31 eV in HF gas (as given by Beach, 1985); Hf 4f7/2 at 14.2 eV from the Fermi level in hafnium (as given by the X-Ray Data Booklet), with HSE06 made to match r²SCAN on HfCl4 gas instead; O 1s at 539.9 eV in H2O gas (as given by Ozaki et al., 2016). ", "known_errors": "Our lab check was on OH, water and small molecules on oxides, half of them on TiO₂. r²SCAN missed 14 measured shifts between two lines of one element in one sample by 0.30 eV on average, or 11% of their mean size (HSE06 by 0.31 eV and PBEsol by 0.29 eV), and by 1.1 at most, and had the right sign in 14 of the 14 of 0.2 eV or more. It missed 4 distances between lines of unlike elements by 0.34 eV on average, or 0.16% (HSE06 by 0.26 eV and PBEsol by 0.53 eV), and by 0.5 at most. That met our own marks. It had no case like this one, with such a species on this sort of substrate, so these values' errors may be larger. A transition metal's own line in a compound is less sure: r²SCAN missed 6 measured shifts of Ti, Cr, Fe and Co between gases by 0.45 eV on average, or 18% (HSE06 by 0.30 eV). The scale of Hf is set in a metallic crystal, and carries over to other materials less well. On such scales r²SCAN's binding energies of gases were off from measurements by -0.1 to +0.1 eV for Sn, -1.2 to -0.3 eV for Ti, -1.1 to -0.3 eV for Cr, +0.3 to +0.4 eV for Fe and +0.2 to +0.9 eV for Co (at most 0.3%), and no other element was tested. A distance between such a line and another element's has that error too, and shifts between like compounds should be surer. On the molecules by which we chose the PAW files, r²SCAN's shifts differed on average from those of all-electron PySCF, whose whole core relaxes, by 0.03 eV for F (3%; 8 molecules; 0.01 eV in the final-state part alone), 0.04 eV for Hf (2%; 3 molecules; 0.25 eV in the final-state part alone) and 0.03 eV for O (2%; 8 molecules; 0.05 eV in the final-state part alone). In tests on a few insulators and semiconductors, a line moved by 0.03 eV on average and 0.16 at most with the holes twice as far apart, at the same coverage (21 holes, in PBEsol); by 0.03 eV on average and 0.10 at most with a thicker slab (9 holes, in PBEsol); by 0.01 eV on average and 0.08 at most with a finer k-mesh (15 holes, in PBEsol); by 0.03 eV on average and 0.13 at most with a cutoff of 600 eV and exact projectors (9 holes, in r²SCAN). Between our thin slabs of one compound, the distance of the substrate's own lines from each other varies by up to about 0.4 eV (0.7 in SrTiO₃). A line also depends on its structure: bonds 0.02 Å shorter moved one molecule's Hf 4f by 0.22 eV.", "substrate": {"about": "Its own lines are of a hole on one atom near the clean slab's middle, which is only 5 Å under its outermost atoms, moved by their initial-state shifts to the mean of that element's atoms there.", "binding_energy_eV": {"Hf 4f7/2": {"r²SCAN": 23.8, "HSE06": 23.9, "PBEsol": 23.3}, "O 1s": {"r²SCAN": 537.84, "HSE06": 537.95, "PBEsol": 537.83}}, "standard_deviation_of_those_atoms'_levels_in_r²SCAN_eV": {"Hf": 0.08, "O": 0.21}, "electronic_permittivity_in_the_slab's_middle_in_r²SCAN": 4.4}, "lines": [{"line": "F 1s", "atom": "F1", "which_is": "F bonded to Hf", "atoms_like_it_with_itself": 3, "bond_lengths_ang": {"Hf": [1.89]}, "height_over_the_clean_face's_outermost_heavy_atom_ang": 0.0, "binding_energy_eV": {"r²SCAN": 690.96, "HSE06": 690.95, "PBEsol": 690.91}, "in_r²SCAN": {"bader_charge_without_and_with_the_hole_e": [-0.65, 0.06], "correction_for_the_hole's_images_already_included_eV": 2.46}}, {"line": "Hf 4f7/2", "atom": "Hf2", "which_is": "Hf bonded to 5 F and 3 O", "atoms_like_it_with_itself": 3, "bond_lengths_ang": {"F": [1.89, 2.18, 2.21, 2.32, 2.42], "O": [2.01, 2.15, 2.17]}, "height_over_the_clean_face's_outermost_heavy_atom_ang": -1.8, "binding_energy_eV": {"r²SCAN": 24.59, "HSE06": 24.7, "PBEsol": 24.06}, "shifts": [{"from": "the substrate's own line", "eV": {"r²SCAN": 0.79, "HSE06": 0.81, "PBEsol": 0.76}, "initial-state_part_in_r²SCAN_eV": 0.33, "final-state_part_in_r²SCAN_eV": 0.46}], "in_r²SCAN": {"bader_charge_without_and_with_the_hole_e": [2.75, 2.96], "correction_for_the_hole's_images_already_included_eV": 2.26}}, {"line": "O 1s", "atom": "O3", "which_is": "O bonded to 3 Hf", "atoms_like_it_with_itself": 3, "bond_lengths_ang": {"Hf": [1.96, 2.02, 2.14]}, "height_over_the_clean_face's_outermost_heavy_atom_ang": -1.8, "binding_energy_eV": {"r²SCAN": 538.4, "HSE06": 538.52, "PBEsol": 538.36}, "shifts": [{"from": "the substrate's own line", "eV": {"r²SCAN": 0.56, "HSE06": 0.57, "PBEsol": 0.53}, "initial-state_part_in_r²SCAN_eV": 0.3, "final-state_part_in_r²SCAN_eV": 0.26}], "in_r²SCAN": {"bader_charge_without_and_with_the_hole_e": [-1.25, -0.75], "correction_for_the_hole's_images_already_included_eV": 2.25}}, {"line": "F 1s", "atom": "F4", "which_is": "F bonded to 2 Hf", "atoms_like_it_with_itself": 9, "bond_lengths_ang": {"Hf": [2.04, 2.32]}, "height_over_the_clean_face's_outermost_heavy_atom_ang": -0.9, "binding_energy_eV": {"r²SCAN": 692.22, "HSE06": 692.22, "PBEsol": 692.08}, "in_r²SCAN": {"bader_charge_without_and_with_the_hole_e": [-0.72, -0.01], "range_of_the_like_atoms'_initial-state_shifts_from_this_one_eV": [-0.21, 0.29], "correction_for_the_hole's_images_already_included_eV": 2.33}}, {"line": "F 1s", "atom": "F5", "which_is": "F bonded to 3 Hf", "atoms_like_it_with_itself": 3, "bond_lengths_ang": {"Hf": [2.05, 2.18, 2.42]}, "height_over_the_clean_face's_outermost_heavy_atom_ang": -1.4, "binding_energy_eV": {"r²SCAN": 693.89, "HSE06": 693.93, "PBEsol": 693.67}, "in_r²SCAN": {"bader_charge_without_and_with_the_hole_e": [-0.74, -0.02], "correction_for_the_hole's_images_already_included_eV": 2.27}}, {"line": "Hf 4f7/2", "atom": "Hf6", "which_is": "Hf bonded to 5 F and 4 O", "atoms_like_it_with_itself": 3, "bond_lengths_ang": {"F": [1.89, 2.04, 2.18, 2.28, 2.35], "O": [2.14, 2.2, 2.45, 2.57]}, "height_over_the_clean_face's_outermost_heavy_atom_ang": -2.1, "binding_energy_eV": {"r²SCAN": 25.17, "HSE06": 25.3, "PBEsol": 24.58}, "shifts": [{"from": "the substrate's own line", "eV": {"r²SCAN": 1.37, "HSE06": 1.4, "PBEsol": 1.28}, "initial-state_part_in_r²SCAN_eV": 0.98, "final-state_part_in_r²SCAN_eV": 0.39}], "in_r²SCAN": {"bader_charge_without_and_with_the_hole_e": [2.75, 2.94], "correction_for_the_hole's_images_already_included_eV": 2.25}}, {"line": "Hf 4f7/2", "atom": "Hf7", "which_is": "Hf bonded to 3 O and 4 F", "atoms_like_it_with_itself": 3, "bond_lengths_ang": {"O": [1.96, 1.98, 2.22], "F": [2.0, 2.05, 2.14, 2.33]}, "height_over_the_clean_face's_outermost_heavy_atom_ang": -2.2, "binding_energy_eV": {"r²SCAN": 24.73, "HSE06": 24.86, "PBEsol": 24.19}, "shifts": [{"from": "the substrate's own line", "eV": {"r²SCAN": 0.93, "HSE06": 0.96, "PBEsol": 0.9}, "initial-state_part_in_r²SCAN_eV": 0.59, "final-state_part_in_r²SCAN_eV": 0.34}], "in_r²SCAN": {"bader_charge_without_and_with_the_hole_e": [2.7, 2.89], "correction_for_the_hole's_images_already_included_eV": 2.21}}, {"line": "Hf 4f7/2", "atom": "Hf8", "which_is": "Hf bonded to 3 F and 4 O", "atoms_like_it_with_itself": 3, "bond_lengths_ang": {"F": [2.01, 2.16, 2.18], "O": [2.06, 2.07, 2.12, 2.12]}, "height_over_the_clean_face's_outermost_heavy_atom_ang": -2.7, "binding_energy_eV": {"r²SCAN": 24.6, "HSE06": 24.72, "PBEsol": 24.05}, "shifts": [{"from": "the substrate's own line", "eV": {"r²SCAN": 0.79, "HSE06": 0.82, "PBEsol": 0.76}, "initial-state_part_in_r²SCAN_eV": 0.58, "final-state_part_in_r²SCAN_eV": 0.21}], "in_r²SCAN": {"bader_charge_without_and_with_the_hole_e": [2.69, 2.86], "correction_for_the_hole's_images_already_included_eV": 2.18}}], "agreement_of_the_functionals": {"shifts_whose_sign_they_agree_on": 5, "shifts_whose_sign_they_disagree_on": 0, "their_mean_span": "0.07 eV, or 8% of the shifts' mean size"}, "structure": {"about": "In Å, with z along the outward normal. The atoms with lines are numbered, and the slab's nearest atoms follow.", "cell_ang": [[11.87, 0.0, 0.0], [-4.945, 11.033, 0.0], [0.0, 0.0, 21.0]], "atoms": ["F1 0.00 0.00 0.00", "Hf2 -0.32 -0.53 -1.78", "O3 -6.77 1.32 -1.85", "F4 -1.80 6.92 -0.91", "F5 -1.26 1.68 -1.44", "Hf6 -3.26 -1.93 -2.05", "Hf7 -6.33 -0.54 -2.24", "Hf8 -3.68 -5.75 -2.73", "F -3.42 -3.08 -0.56", "O -6.34 -0.97 -4.18", "F -5.00 -0.96 -0.81", "O -1.17 -2.35 -1.85", "F -4.83 -5.38 -1.13", "Hf -5.92 3.15 -1.78", "Hf -2.60 5.43 -2.05", "F -2.46 -0.44 -0.91", "Hf -0.07 3.13 -2.24", "F -7.52 -2.00 -1.44", "O -5.43 -4.95 -3.46", "O -2.80 -3.89 -2.96", "O -3.41 -5.65 -4.83", "O -2.52 -7.46 -3.21", "F -4.34 -0.10 -2.88", "Hf -8.86 1.75 -2.05", "O -1.86 -0.10 -3.21", "F -5.00 -7.45 -2.88", "O 0.83 -1.28 -3.46", "Hf -3.02 1.61 -2.73", "F -5.28 -2.61 -2.50", "F 0.99 1.06 -2.50", "F -1.92 -5.68 -1.44", "F 1.43 -1.70 -1.12"]}, "run_times": ["the ground state of a slab in VASP, in PBEsol and then r²SCAN and then HSE06, with its answer to a field (132 atoms): 6,533 s on 16 vCPUs (AMD EPYC).", "a core hole of a slab in VASP, in PBEsol and then r²SCAN and then HSE06, 10 runs (132 atoms): 2,345 to 3,427 s each on 16 vCPUs (AMD EPYC, Intel Xeon)."]}